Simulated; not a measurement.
{"formula": "MgGa2SnAs4", "space_group": "I-42m", "property": "point defect", "of": {"defect": "Ga vacancy"}, "method": {"name": "r²SCAN+rVV10 supercell at one k-point, searched from several starting structures in PBEsol, corrected for its size, and set against HSE06's band edges", "program": "VASP 6.6.1, with our DFT code for the band edges and the permittivity, and pydefect 0.10.1 for the correction", "known_error": "This sort of defect wasn't checked systematically, but donors' levels deeper than 0.1 eV were 0.4 eV from measured ones on average, and anion vacancies' 0.6 eV; formation energies were 0.5 eV off for Schottky and Frenkel pairs, nearly all in halides, and a like calculation of neutral oxygen vacancies was 0.8 eV off."}, "notes": ["Charges from +1 to −3 were calculated, in a supercell of 48 atoms whose images lie 10.9 Å apart. There, at one mean-value k-point, away from Γ, VASP relaxed 28 defect structures with PBEsol, and then, with r²SCAN+rVV10, the best at each charge that the defect held. A relaxation stops, often at its first step in the second functional, once it is predicted to gain under 4 meV more in the first or 8 meV in the second, and that gain is counted. One that runs out of steps may have up to 50 meV left. The size correction (after Kumagai and Oba) uses a static permittivity of 13.2 to 13.4 by axis.", "The remaining notes are on the crystal's structure and ground state.", "With spin–orbit coupling a gap in r²SCAN+rVV10 is usually too narrow, so it needn't be nearer the real one than the gap without."], "caution": "Some of these results are doubtful; see the notes after them.", "structure": {"cell": {"a": 5.819, "c": 11.735}, "sites": [["Mg", "2a", 0, 0, 0], ["Ga", "4d", 0, 0.5, 0.25], ["Sn", "2b", 0, 0, 0.5], ["As", "8i", 0.2471, 0.2471, 0.1333]], "relaxed_in": "r²SCAN+rVV10", "starting_structure": "a calculated one from the Alexandria database"}, "values": {"host_band_gap_eV": 1.17, "stable_charges": [1, -1, -2, -3], "further_charges_may_be_stable": true, "transition_levels": [{"charges": "+1/-1", "above_valence_band_eV": 0.82, "below_conduction_band_eV": 0.35}, {"charges": "-1/-2", "above_valence_band_eV": 0.83, "below_conduction_band_eV": 0.34}, {"charges": "-2/-3", "above_valence_band_eV": 0.92, "below_conduction_band_eV": 0.25}], "formation_energy_with_fermi_level_at_valence_band_top_eV": {"+1": 1.34, "0": 2.17, "-1": 2.98, "-2": 3.8, "-3": 4.72}, "formation_energy_with_fermi_level_in_mid_gap_eV": 1.93, "growth_for_these_energies": {"favours_the_defect": "most", "chemical_potentials_from_elements_at_0_K_eV": {"Ga": -0.85}, "in_equilibrium_with": ["the phases into which the crystal would decompose, in its place", "solid GaAs from the Materials Project", "solid MgSnAs₂ from the Materials Project", "solid MgAs₄ from the Materials Project", "solid SnAs₃ (structure by analogy)"]}, "opposite_growth": {"chemical_potentials_from_elements_at_0_K_eV": {"Ga": -0.65}, "in_equilibrium_with": ["the phases into which the crystal would decompose, in its place", "elemental Sn", "solid GaAs from the Materials Project", "solid MgSnAs₂ from the Materials Project", "solid Mg₃As₂ from the Materials Project"], "adds_to_formation_energy_eV": 0.2}, "unpaired_electrons": {"+1": 0, "-1": 0, "-2": 1, "-3": 0}, "capture_of_a_carrier": {"charge_before": -1, "captures": "hole", "zero_phonon_line_eV": 0.8, "relaxation_energy_eV": 0.26, "mean_phonon_energy_meV": 18, "huang_rhys_factor": 14.9, "classical_barrier_to_nonradiative_capture_eV": 0.28, "emission_peak_if_radiative_eV": 0.54, "emission_width_at_300_K_eV": 0.28}}, "ground_state": {"method": "r²SCAN+rVV10", "program": "our DFT code", "energy_above_hull_meV_per_atom": 24, "magnetic_order": "none"}, "notes_on_the_results": {"notes": ["Aligned by the mean electrostatic potential, HSE06's valence-band top lies 0.17 eV below r²SCAN+rVV10's, and its conduction-band bottom 0.19 eV above r²SCAN+rVV10's, whose gap is 0.81 eV with the supercell's settings. These values leave out spin–orbit coupling, which narrows the ground state's gap by 0.10 eV. Unless it is said below, a deep level stays put while those edges move, so its depth changes by that edge's shift.", "The level (+1/−1) takes more than one electron at once, but there the charge 0 lies 0.01 eV higher, so near that a negative U isn't shown.", "At a charge of −3, its 4 nearest As (at first 2.47 Å away) move about 0.25 Å inwards. At a charge of −2, with one unpaired electron and 44% of the atoms' spin on two As, its 4 nearest As (at first 2.47 Å away) move about 0.25 Å inwards. At a charge of −1, one As atom nearby moves 2.3 Å, into the empty site, and then has 3 As at 2.52 Å. At a charge of +1, one As atom nearby moves 2.4 Å, into the empty site, and then has 3 As at 2.48 to 2.52 Å.", "These energies put the crystal 24 meV per atom above its competing phases of other formulas, which is within the functional's error, so it is taken as level with them, which narrows the chemical potentials' range or fixes them.", "At a charge of −1 the defect can capture a hole from the valence-band top, which frees 0.80 eV. The atoms then move, by 3.8 amu^½ Å in mass-weighted distance, and give 0.26 eV to phonons, so the emission peaks at 0.54 eV. Of that relaxation, 0.02 eV is the correction for the cell's size, mostly for the ions' polarisation beyond it. The motion and its forces are only those within the cell. By the forces that set off that motion, the phonons' mean energy is 18 meV, and so the Huang–Rhys factor is 15. That makes the band 0.16 eV wide at half its height in the cold, and 0.28 eV at 300 K. The two states' parabolas cross 0.28 eV up, which is the classical barrier to capture without light. Any error in HSE06's gap passes into these energies. This capture is at the level (0/−1), 0.80 eV above the valence-band top and 0.36 eV below the conduction-band bottom. That isn't among the levels above, since the state at a charge of 0 misses being stable by 0.01 eV where it comes nearest. In that state, with one unpaired electron and 36% of the atoms' spin on one Ga, one As atom nearby moves 2.4 Å, into the empty site, and then has 3 As at 2.49 to 2.52 Å. Stiff modes rule the phonons' mean energy, so the Huang–Rhys factor is a lower bound. In our tests in GaN, this method's emission peaks were 0.15 to 0.9 eV too low.", "At a charge of −1 or above, the vacancy's holes can bond the anions around it in many ways. So further starting structures brought those anions together, or moved one towards the empty site. The most promising new structures, if any, were also relaxed in r²SCAN+rVV10, and count where it finds them clearly lower. A still lower one isn't ruled out. That near the conduction-band bottom, and at so high a charge, (−2/−3) may not lie in the gap at all, given the error of the correction for the cell's size.", "With the Fermi level at the conduction-band bottom, Mg on Ga's site and a distant vacancy of Mg together cost 0.9 eV less, so there this vacancy may turn into such a pair.", "The size correction reaches 1.6 eV, so the energy at a charge of −3 is less sure. The charge −2 is stable by only 0.04 eV, which is within this method's error, so it may not be stable at all. At a charge of −1 and +1 it has in effect become As on Ga's site beside a vacancy of As. No barrier to that change was calculated, so a plain vacancy may persist, with other levels. Only the nearest neighbours are listed, so longer bonds may be left out.", "The remaining notes are on the crystal's structure and ground state.", "At its size, the gap in r²SCAN+rVV10 is typically 20 to 40% too narrow, by our tests, and can be under half the real one."]}, "run_times": {"this_property": ["Our DFT code, r²SCAN single point, 2 runs (8 atoms): 5 s (75 k-points) and 13 s (200 k-points) on 4 vCPUs (Intel Xeon).", "Our DFT code, r²SCAN single point with band energies, 3 runs (8 atoms): from 6 s (5×5×5 k-mesh, bands at 4 k-points) to 12 s (147 k-points, bands at 70 k-points) on 4 vCPUs, summing to 28 s.", "Our DFT code, HSE06 single point with band energies (8 atoms, 75 k-points, bands at 1 k-point): 58 s on 16 vCPUs (Intel Xeon).", "Our DFT code, r²SCAN DFPT Γ-point phonons, permittivity and Born charges with their ground state (8 atoms, 147 k-points, further k-points of its own for the field's response): 62 s on 16 vCPUs (AMD EPYC).", "pydefect, finite-size charge corrections, 30 runs: 2 to 3 s each on 4 vCPUs, summing to 71 s.", "Its runs, timed or not, include those on the perfect crystal, and any on an element, but not those behind its hull of competing phases."]}}